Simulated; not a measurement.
{"formula": "NbOF3", "space_group": "Cmcm", "property": "phonon spectrum", "method": {"name": "harmonic phonons by finite displacements in r²SCAN+rVV10", "program": "The DFT code for the forces and phonopy 4.13 for the dynamical matrices, with our own scripts for the force constants, their interpolation and the sums", "known_error": "In our tests of r²SCAN on insulators without moments, the highest optical frequency at Γ, without any longitudinal shift, was typically 1.3% from the measured one (91 crystals) and the entropy at 298 K 1.2% (62), with nine in ten within about 6 and 4%, but one soft polar mode was 30% too low. Those tests had phonopy's usual interpolation, and not this one, which hasn't been tested against measurement. It's least sure for the softest sound waves, which it can make too stiff or too soft, and so for the displacements, above all in layers, chains or molecules."}, "notes": ["The force constants are from frozen waves at 8 distinct wavevectors, on a superlattice that is at least 11 Å across. One further wave was calculated apart, and the interpolation doesn't use it.", "The LO–TO splitting is from Born charges and ε∞ found by perturbation theory with r²SCAN.", "The optical frequencies at Γ are without the shift of the longitudinal modes.", "The sums over the modes are given whether or not the crystal survives to each temperature, and leave out anharmonicity and thermal expansion.", "An instability between the calculated wavevectors could be missed, as could a weak one to a uniform strain.", "The Debye temperature is that of a Debye spectrum with the same mean frequency, and can lie far from the usual one, which rests on the sound waves.", "Wavevectors q are in the reciprocal axes of the conventional cell.", "The remaining notes are on the crystal's structure and ground state.", "In a wide-gap oxide of Ti, V, Nb, Ta, Mo or W, the gap in r²SCAN+rVV10 is typically 0 to 15% below the measured edge of absorption, by our tests."], "caution": "Some of these results are doubtful; see the notes after them.", "values": {"has_imaginary_modes": false, "highest_frequency_cm-1": 1031, "optical_frequencies_at_gamma_cm-1": [68, 76, 84, 119, 125, 137, 155, 187, 191, 205, 231, 243, 243, 298, 302, 333, 342, 362, 393, 425, 430, 553, 615, 633, 651, 656, 951], "highest_longitudinal_frequency_at_gamma_cm-1": 1031, "frequencies_at_zone_boundary_cm-1": {"q = (1, 0, 0)": [41, 54, 54, 72, 103, 107, 127, 141, 157, 172, 175, 179, 186, 202, 228, 237, 299, 309, 335, 343, 370, 381, 429, 435, 554, 613, 661, 681, 727, 949], "q = (1/2, 1/2, 0)": [60, 87, 99, 125, 140, 159, 160, 164, 168, 168, 171, 195, 222, 231, 242, 296, 297, 302, 311, 322, 323, 348, 440, 521, 549, 617, 665, 676, 714, 1000], "q = (0, 0, 1/2)": [67, 67, 128, 128, 130, 130, 156, 156, 161, 161, 194, 194, 245, 245, 275, 275, 301, 301, 309, 309, 344, 344, 453, 453, 633, 633, 644, 644, 946, 946], "q = (1/2, 1/2, 1/2)": [69, 69, 86, 86, 112, 112, 140, 140, 162, 162, 197, 197, 211, 211, 269, 269, 280, 280, 319, 319, 392, 392, 418, 418, 619, 619, 672, 672, 886, 886], "q = (1, 0, 1/2)": [72, 72, 121, 121, 126, 126, 152, 152, 176, 176, 186, 186, 245, 245, 278, 278, 286, 286, 321, 321, 322, 322, 455, 455, 612, 612, 691, 691, 887, 887]}, "dispersion_cm-1": {"(ζ, 0, 0)": {"ζ = 0": [0, 0, 0, 68, 76, 84, 119, 126, 137, 155, 187, 191, 205, 231, 243, 243, 302, 321, 339, 342, 362, 393, 425, 430, 553, 615, 651, 656, 765, 951], "ζ = 1/2*": [40, 44, 53, 76, 92, 99, 118, 125, 144, 173, 184, 189, 197, 220, 229, 241, 316, 320, 321, 342, 368, 388, 435, 435, 570, 614, 660, 664, 750, 948], "ζ = 1": [41, 54, 54, 72, 103, 107, 127, 141, 157, 172, 175, 179, 186, 202, 228, 237, 299, 309, 335, 343, 370, 381, 429, 435, 554, 613, 661, 681, 727, 949]}, "(0, ζ, 0)": {"ζ = 0": [0, 0, 0, 68, 76, 84, 125, 137, 150, 155, 187, 205, 231, 243, 243, 260, 298, 302, 333, 358, 362, 393, 425, 545, 553, 633, 651, 656, 693, 1031], "ζ = 1/2*": [56, 89, 106, 117, 127, 161, 164, 165, 167, 171, 172, 197, 222, 239, 245, 278, 302, 308, 308, 316, 318, 353, 436, 523, 546, 633, 647, 688, 695, 1009], "ζ = 1": [41, 54, 54, 72, 103, 107, 127, 141, 157, 172, 175, 179, 186, 202, 228, 237, 299, 309, 335, 343, 370, 381, 429, 435, 554, 613, 661, 681, 727, 949]}, "(0, 0, ζ)": {"ζ = 0": [0, 0, 0, 76, 84, 119, 125, 137, 155, 159, 191, 205, 231, 243, 243, 264, 298, 302, 333, 342, 362, 393, 430, 459, 615, 633, 651, 656, 937, 951], "ζ = 1/4*": [38, 83, 84, 92, 109, 133, 135, 145, 148, 186, 188, 207, 208, 219, 275, 279, 300, 303, 325, 327, 347, 375, 438, 460, 620, 636, 646, 652, 944, 948], "ζ = 1/2": [67, 67, 128, 128, 130, 130, 156, 156, 161, 161, 194, 194, 245, 245, 275, 275, 301, 301, 309, 309, 344, 344, 453, 453, 633, 633, 644, 644, 946, 946]}}, "density_of_states": {"bin_width_cm-1": 100, "percent_of_modes": [10, 29, 17, 17, 6, 1, 12, 2, 2, 3, 0]}, "mean_frequency_cm-1": 324, "mean_frequency_by_element_cm-1": {"Nb": 274, "O": 433, "F": 304}, "debye_temperature_of_the_mean_frequency_K": 621, "widest_gap_cm-1": 20, "branch_groups": [{"branches": 22, "range_cm-1": [0, 398], "kinetic_energy_percent": {"F": 58, "Nb": 24, "O": 18}}, {"branches": 8, "range_cm-1": [418, 1031], "kinetic_energy_percent": {"F": 66, "O": 24}}], "zero_point_energy_meV_per_atom": 60.2, "vibrational_free_energy_meV_per_atom": {"50 K": 60, "100 K": 58, "200 K": 46, "298 K": 26, "600 K": -72, "1000 K": -257}, "vibrational_entropy_J_per_K_mol_atoms": {"50 K": 1.8, "100 K": 6.5, "200 K": 15.7, "298 K": 23.0, "600 K": 38.3, "1000 K": 50.4}, "isochoric_heat_capacity_J_per_K_mol_atoms": {"50 K": 4.0, "100 K": 9.9, "200 K": 16.6, "298 K": 19.8, "600 K": 23.3, "1000 K": 24.3}, "isochoric_specific_heat_at_298_K_J_per_g_K": 0.598, "mean_on_site_force_constant_N_per_m": {"Nb": 623, "O": 253, "F": 151}, "rms_displacement_along_one_axis_at_298_K_Å": {"Nb": 0.075, "O": 0.1, "F": 0.125}, "rms_displacement_along_one_axis_at_0_K_Å": {"Nb": 0.034, "O": 0.061, "F": 0.068}, "rms_displacement_by_axis_at_298_K_Å": {"Nb": {"a": 0.094, "b": 0.063, "c": 0.064}, "O": {"a": 0.12, "b": 0.092, "c": 0.083}, "F": {"a": 0.123, "b": 0.122, "c": 0.131}}}, "structure": {"cell": {"a": 8.184, "b": 5.575, "c": 5.615}, "sites": [["Nb", "4c", 0, 0.2236, 0.25], ["O", "4a", 0, 0, 0], ["F", "4b", 0, 0.5, 0], ["F", "8g", 0.224, 0.2902, 0.25]], "relaxed_in": "r²SCAN+rVV10", "starting_structure": "a calculated one from the Open Quantum Materials Database"}, "ground_state": {"method": "r²SCAN+rVV10", "program": "dft", "energy_above_hull_meV_per_atom": 0, "magnetic_order": "none"}, "notes_on_the_results": {"notes": ["For the interpolation, each force constant, apart from the dipoles' part, which is summed by Ewald's method, is shared among its pair's periodic images, with weights that fall as the seventh power of their distance, and the shares are then adjusted to meet Born and Huang's conditions of rotational invariance and zero stress. That leaves the modes at the superlattice's own wavevectors as they were calculated.", "Calculated apart, the lowest mode is 31 cm⁻¹ at q = (2/5, 0, 0), where the interpolation gives 35.", "The zone's boundary is listed only where a wave doubles the cell. The softest mode there has 89% of its kinetic energy on Nb, and moves the atoms mostly along c. Nb moves furthest.", "The displacements are rough, since they rest on long waves that slide layers, chains or molecules past one another.", "The dispersion's lines are in the reciprocal axes of the conventional cell, and run from Γ up to the wave that doubles the primitive cell. A point with * is interpolated, which is least sure for the lowest branches, and can make a real mode imaginary, or an imaginary one real. At ζ = 0 the longitudinal modes have their shift for that direction."]}, "run_times": {"this_property": ["r²SCAN+rVV10 single point, 16 runs (10 atoms): from 8 s to 23 s (both of those: 128 k-points) on 4 vCPUs (AMD EPYC), summing to 4.3 min.", "r²SCAN+rVV10 single point, 56 runs: from 6 s (20 atoms, 64 k-points) to 37 s (40 atoms, 32 k-points) on 16 vCPUs (AMD EPYC), summing to 15 min.", "r²SCAN DFPT permittivity and Born charges with their ground state (10 atoms, 72 k-points, further k-points of its own for the field's response): 26 s on 16 vCPUs (AMD EPYC).", "phonopy, phonon spectrum and thermal properties from given force constants (10 atoms): 3 s on 4 vCPUs (AMD EPYC).", "phonopy, phonon spectrum and thermal properties from given force constants (10 atoms): 14 s on 1 vCPU (Intel Xeon).", "phonopy, phonon density of states from given force constants (10 atoms): 5 s on 1 vCPU (Intel Xeon).", "phonopy, phonon dispersion from given force constants (10 atoms): 1 s on 1 vCPU (Intel Xeon).", "Together these used 4.4 vCPU-hours."]}}